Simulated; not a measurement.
{"step": "ScCl3* + SiH3* → ScCl2* + SiH3Cl*", "face": "ScSi(010)", "about": "Part of a network of reactions for the thermal atomic layer deposition of ScSi on itself. The slab was cut from the crystal at rev-vdW-DF2's lattice (a = 3.975, b = 9.870, c = 3.658 Å), and is 7.6 Å thick, with its lowest 50% of atoms held and Sc and Si outermost. In rev-vdW-DF2 it had the lowest surface energy of 26 endings of 9 low-index faces that aren't polar, each in its smallest cell, at chemical potentials midway between those of the film's equilibria with its two neighbouring solids. In rev-vdW-DF2's tests of this slab with Cl, CO and an adatom, a finer k-mesh than the energies' moved an energy of adsorption by up to 0.01 eV (0.6%), a wider cell (where the site was the same) by 0.007 eV (0.3%), and more held layers by 0.02 eV (1.1%), where the percentages are of those energies' mean size. Its low work function can bring the program's warning of density in the vacuum, but 7.5 Å more vacuum moved the energies of HN(CH₃)₂, CH₃ and Br by at most 0.001 eV (0.1% of their binding).", "method": "Plane-wave PAW DFT in our DFT code. rev-vdW-DF2 made the structures and vibrations, from starts that learned potentials proposed, and r²SCAN+rVV10, optB88-vdW and RPBE are single points on those structures. optB88-vdW is close kin to rev-vdW-DF2, so their agreement shows little, and RPBE has no dispersion, so it binds large fragments too weakly. A star marks what is adsorbed. Each fragment is alone in its cell on a clean face, where a film that grows is crowded and rough. Energies are electronic, with no zero-point energy unless they say so. The slab is Sc32Si32, with its lowest 32 atoms held, in a cell of 1.16 nm² by 25 Å, with a dipole correction. Its k-mesh is 2×2 shifted for structures and 3×3 for energies, which are extrapolated from a Gaussian smearing of 0.2 eV. Each energy had a search for lower electronic states. rev-vdW-DF2's also tested for a magnet, and the other methods have spin only where it found one. Wavenumbers are with the slab held still, so by the reduced mass the stretch of a bond to one of its atoms is too low, by up to about half where that atom is much the lighter. Reactants and products are each at their lowest found, and apart, from runs that aren't among those timed here. For a metal complex that any cycle doses, a whole silane, H2, O2, O3 and N2O, that is only among the forms in which it lands from the gas. Atoms count as bonded within 1.22 times the sum of their covalent radii plus 0.1 Å, and hollows of different stacking aren't told apart.", "search": "The learned potential PET-MAD began 36 scans and 80 guesses with the bonds half made, and refined the lowest, which it also tried at 24 other places. Another learned potential climbed from 32 copies of the lowest tops. DFT tried 2 of the lowest paths, and a lower one may exist. Moves between sites and conformers are taken to be faster than the step. One calculator jumped between all these structures, which is the likely cause of any warning on its trajectory's energy.", "known_errors": ["Against 15 barriers of small molecules on Ru, Rh, Ir and NiAl, derived from measurements (three are those of functionals that match molecular beams, one of them RPBE), the mean absolute error was 0.41 eV (46% of the mean size) in rev-vdW-DF2, 0.50 (55%) in r²SCAN+rVV10, 0.35 (39%) in optB88-vdW and 0.16 (18%) in RPBE. On average rev-vdW-DF2 put the 7 from the gas 0.56 eV (77%) too low, the 5 splittings on the surface 0.29 eV (31%) too low and the 3 recombinations 0.28 eV (22%) too high. In rev-vdW-DF2, 29 differences between them of over 0.2 eV (0.87 on average) were 58% off, and 86% had the right sign. So rev-vdW-DF2 missed our pass mark (0.2 eV and 25%, with differences under 50% off and 85% right in sign). RPBE met it. Trends between faces are barely tested. No measured case had a halogen, a precursor or a large ligand, or was on Mo or a silicide.", "In all 26 whole reactions that were checked against tabulated enthalpies (of metal halides, carbonyls and RuO₄), all four methods put the way from the gaseous precursor to the film too far uphill, by a mean 1.6 to 1.9 eV a molecule (47% to 57% of the mean size). Their spread doesn't show this error, and how it's shared among the steps is unknown.", "A random 162 steps were searched again on PET-MAD alone, about three times as hard and from another seed. In rev-vdW-DF2 its top was over 0.1 eV lower (about 14% of a typical barrier) in 24, and that much higher in 11. Only 10 of the lower ones were converged saddles that lead to the products, and those were at most 0.5 eV lower.", "As a test of the program alone, VASP made r²SCAN+rVV10 single points on the same structures for 1099 steps of smaller fragments without spin. Its barriers differed from our DFT code's by a mean 0.004 eV (0.6% of their mean size), and by at most 0.03."], "outcome": "In DFT a rough band between a minimum of the reactants and one of the products showed no saddle above both, so the top is the highest minimum on it.", "top_above_the_reactants_eV": {"rev-vdW-DF2": 2.39, "r²SCAN+rVV10": 2.45, "optB88-vdW": 2.47, "RPBE": 2.39, "range": "0.08 eV, 3% of their mean size (0.08 eV without RPBE)"}, "reaction_energy_eV": {"rev-vdW-DF2": 2.17, "r²SCAN+rVV10": 2.17, "optB88-vdW": 2.31, "RPBE": 2.1, "range": "0.21 eV, 10% of their mean size (0.14 eV without RPBE)", "signs": "agree"}, "rates": {"about": "By transition-state theory, at kT/h over the highest in free energy of the top and the two sides, with no tunnelling, diffusion or count of equivalent paths. Where two fragments meet, a constant is per site, and is to be multiplied by both coverages. The adsorbate's atoms vibrate harmonically on a rigid slab, with imaginary modes and those under 50 cm⁻¹ raised to that, which understates the entropy of what is loosely bound.", "°C": [200, 300, 400], "forward": {"rev-vdW-DF2_zero_point_change_to_the_top_eV": 0.0, "rev-vdW-DF2_prefactor_over_the_top_at_300_°C_per_s": "8.0e+12", "log10_rate_constant_per_s": {"rev-vdW-DF2": [-12.6, -8.1, -5.0], "r²SCAN+rVV10": [-13.2, -8.6, -5.4], "optB88-vdW": [-13.4, -8.8, -5.5], "RPBE": [-12.5, -8.1, -4.9], "range": [0.9, 0.7, 0.6], "range_without_RPBE": [0.8, 0.7, 0.5]}}, "backward": {"rev-vdW-DF2_zero_point_change_to_the_top_eV": 0.08, "rev-vdW-DF2_prefactor_over_the_top_at_300_°C_per_s": "1.4e+13", "log10_rate_constant_per_s": {"rev-vdW-DF2": [9.9, 10.5, 10.9], "r²SCAN+rVV10": [9.3, 10.0, 10.6], "optB88-vdW": [10.6, 11.1, 11.5], "RPBE": [9.2, 9.9, 10.4], "range": [1.4, 1.2, 1.1], "range_without_RPBE": [1.3, 1.1, 0.9]}}}, "in_rev-vdW-DF2": {"apart": {"ScCl3*": "Sc to 3 Sc and 1 Si; Cl to 1 Sc (×3)", "SiH3*": "Si to 2 Sc; H to 1 Sc", "ScCl2*": "Sc to 4 Sc and 1 Si; Cl to 1 Sc (×2)", "SiH3Cl*": "Si to 4 Sc and 1 Si; H to 2 Sc; H to 1 Sc (×2)"}, "along_the_path": {"before": {"eV_against_the_top_on_the_structures_mesh": -2.27, "parting_Sc1–Cl2_Å": 2.44, "forming_Cl2–Si5_Å": 4.41, "bonded": "Sc to 3 Sc and 1 Si; Cl to 1 Sc (×3); Si to 2 Sc; H to 1 Sc"}, "top": {"eV_against_the_top_on_the_structures_mesh": 0.0, "parting_Sc1–Cl2_Å": 5.12, "forming_Cl2–Si5_Å": 2.13, "bonded": "Sc to 4 Sc and 1 Si; Cl to 1 Sc (×2); Si to 2 Sc; H to 1 Sc (×2)"}, "after": {"eV_against_the_top_on_the_structures_mesh": 0.0, "parting_Sc1–Cl2_Å": 5.12, "forming_Cl2–Si5_Å": 2.13, "bonded": "Sc to 4 Sc and 1 Si; Cl to 1 Sc (×2); Si to 2 Sc; H to 1 Sc (×2)"}}, "at_the_top": {"bonds_to_the_slab_Å": {"Sc1–Si(s)": [2.6], "Sc1–Sc(s)": [3.27, 3.29, 3.52, 3.53], "Cl3–Sc(s)": [2.54], "Cl4–Sc(s)": [2.54], "Si5–Sc(s)": [2.73, 2.74], "H7–Sc(s)": [1.98], "H8–Sc(s)": [1.97]}, "own_bonds_Å": {"Sc1–Cl3": 2.43, "Sc1–Cl4": 2.43, "Cl2–Si5": 2.13, "Si5–H6": 1.5, "Si5–H7": 1.69, "Si5–H8": 1.68}, "bader_charge_e": -1.17, "bader_charges_e": {"Sc1": 1.27, "Cl2": -0.78, "Cl3": -0.73, "Cl4": -0.73, "Si5": 1.74, "H6": -0.66, "H7": -0.64, "H8": -0.64}, "work_function_eV": {"clean": 2.93, "with_it": 4.22}, "d_band_centre_of_the_bonded_atoms_when_clean_eV": 1.38, "moment_of_the_cell_μB": 0.99, "largest_move_of_a_slab_atom_Å": 0.16, "wavenumbers_cm-1": "16 35 56 63 66 81 88 170 175 177 210 250 302 313 436 457 613 720 810 1171 1198 1263 1309 2097", "structure_Å": "Sc1 0.00 0.00 2.17; Cl2 -3.62 3.34 3.59; Cl3 -0.20 -2.37 2.65; Cl4 2.34 0.42 2.65; Si5 -4.81 4.44 2.21; H6 -5.73 5.29 3.03; H7 -3.66 5.67 2.06; H8 -5.94 3.20 2.05; Si(s) -0.12 0.13 -0.43; Sc(s) -2.80 0.17 0.05; Sc(s) -0.38 2.80 0.05; Sc(s) 2.58 0.19 0.13; Sc(s) 0.05 -2.56 0.13; Sc(s) -3.38 5.46 0.11; Sc(s) -5.71 2.94 0.11"}}, "run_times": ["a search for a fragment's poses with the learned potential PET-MAD (68 atoms): 387 s on 16 vCPUs (Intel Xeon).", "a search for a step's saddles with the learned potential PET-MAD (72 atoms): 2,872 s on 16 vCPUs (AMD EPYC).", "rev-vdW-DF2 search for a saddle and its ends in our DFT code, with the learned potential PET-MAD choosing the steps (72 atoms): 2,911 s on 16 vCPUs (AMD EPYC).", "rev-vdW-DF2 relaxation of a slab in our DFT code (64 atoms): 66 s on 16 vCPUs (Intel Xeon).", "rev-vdW-DF2 single point on a slab in our DFT code, with a search for lower electronic states, 3 runs (64 to 72 atoms): 26 to 284 s each on 16 vCPUs (AMD EPYC, Intel Xeon).", "r²SCAN+rVV10 single point on a slab in our DFT code, with a search for lower electronic states, 2 runs (64 to 72 atoms): 99 to 276 s each on 16 vCPUs (AMD EPYC).", "optB88-vdW single point on a slab in our DFT code, with a search for lower electronic states, 2 runs (64 to 72 atoms): 34 to 289 s each on 16 vCPUs (AMD EPYC).", "RPBE single point on a slab in our DFT code, with a search for lower electronic states, 2 runs (64 to 72 atoms): 48 to 255 s each on 16 vCPUs (AMD EPYC, Intel Xeon).", "searches for saddles and their ends with a learned potential, and not DFT (72 atoms): 27 s on one shared H100.", "rev-vdW-DF2 force constants of an adsorbate by finite differences in our DFT code, 2 runs (72 atoms): 457 to 806 s each on 16 vCPUs (AMD EPYC, Intel Xeon)."]}